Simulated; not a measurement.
{"formula": "MnZrO4", "space_group": "P2/c", "property": "magnetic ground state among collinear orders", "method": {"name": "r²SCAN+U (U = 1.7 eV on Mn)", "program": "dft", "known_error": "On oxides and halides with a U in our tests, it told rightly whether a magnet has a net moment or is an antiferromagnet in 158 of 184, missed measured ordered moments by 0.3 μB on average, and gave an order to 10 of 11 that really have none. Its competing phases and elements may have used one too. Put on one zero, their energies agreed within 0.13 meV per atom in nine of ten, but about one magnetic run in fifty ended in another state."}, "notes": ["The moments are spins alone, and a site's is that within a sphere whose radius is about 0.4 of its atom's shortest bond.", "In our tests on oxides, the gap in r²SCAN with a U missed measured ones by 0.5 eV on average, and was about as often too wide as too narrow."], "caution": "Some of these results are doubtful; see the notes after them.", "values": {"magnetic_order": "antiferromagnetic", "kind_of_order_is_decided_in_this_method": true, "net_moment_μB_per_formula_unit": 0.0, "site_moments_μB": {"Mn": [2.53, -2.53]}, "list_of_orders": [{"order": "the ground state's order (spins opposed in all of the Mn–Mn pairs at 3.04 Å, none at 4.32 Å, all at 4.78 Å and all at 5.21 Å)", "energy_meV_per_magnetic_atom": -24}, {"order": "spins opposed in all of the Mn–Mn pairs at 3.04 Å, all at 4.32 Å, all at 4.78 Å and none at 5.21 Å", "energy_meV_per_magnetic_atom": -21}, {"order": "spins opposed in all of the Mn–Mn pairs at 3.04 Å, none at 4.32 Å, none at 4.78 Å and all at 5.21 Å", "energy_meV_per_magnetic_atom": -18.1}, {"order": "spins opposed in all of the Mn–Mn pairs at 3.04 Å, all at 4.32 Å, none at 4.78 Å and none at 5.21 Å", "energy_meV_per_magnetic_atom": -17.8}, {"order": "parallel spins", "energy_meV_per_magnetic_atom": 0}]}, "structure": {"cell": {"a": 4.779, "b": 5.204, "c": 5.04, "beta": 98.84}, "sites": [["Mn", "2e", 0, 0.1634, 0.25], ["Zr", "2f", 0.5, 0.719, 0.25], ["O", "4g", 0.2313, 0.0794, 0.9832], ["O", "4g", 0.2571, 0.4055, 0.402]], "relaxed_in": "r²SCAN+U (U = 1.7 eV on Mn)", "starting_structure": "a calculated one from the Alexandria database"}, "ground_state": {"method": "r²SCAN+U", "program": "dft", "energy_above_hull_meV_per_atom": 44}, "notes_on_the_results": {"notes": ["By their coarse meshes of k-points, the list's energies can be several meV off.", "Spins are opposed in all of the Mn–Mn pairs at 3.04 Å and in none at 4.32 Å. The spins form (110) layers 1.1 to 2.4 Å apart, two up and two down.", "This is the lowest state found from 13 collinear starts. The list's distances and energies, per Mn, are from rougher runs with fewer k-points, on the structure relaxed from parallel spins. With the two compared states relaxed and with the full k-points, this state lies 24 meV per Mn below parallel spins. The list leaves out further states, from −12.7 up."]}}